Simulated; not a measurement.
{"material": "amorphous SiO₂/largely crystalline HfO₂ with an oxide layer of 50% Dy and 50% La", "family": "dipole layers between amorphous silica and largely crystalline hafnia", "design": {"dopant": "La", "codopant": "Dy", "share": 50}, "added_cations_1e14_per_cm2": {"Dy": 3.63, "La": 3.63}, "method": "Learned potentials made this structure. NEP89 quenched the two films, and PET-MAD relaxed them, and then, with every mass set to 25 u, melted the middle of the stack at 5000 K, held it at 3200 K for 4.5 ps, cooled it to 1400 K in 9 ps and then to 100 K, and relaxed it. r²SCAN in our DFT code at 500 eV (PAW, Γ point, dipole correction) then relaxed it for up to 12 steps, towards 0.12 eV/Å. Atoms tagged 0 stayed where the potentials put them, and those tagged 2 moved as one body. The undoped stacks' and crystalline oxides' values were calculated beforehand in our DFT code, with the same PAW files. A threshold shift is the vacuum step of a blank, which is the same stack with a layer of HfO₂, less this stack's. The learned potential is poor for open 4f shells, so it melted Y in place of Dy, and only the DFT relaxation tells the two apart. There Dy is trivalent, with its 4f electrons held in the core, so their levels are left out of the gap.", "check_against_measurements": "This method missed its check: for six elements, differences between mean shifts were 0.32 V off, where 0.25 was allowed and predicting no change gives 0.44. That supports a large change's direction, and not its size. The other quantities are unchecked. Measured with Dy alone, in other stacks: about −0.25 V from a 1 nm cap, of which an unknown share reached the interface (Van Elshocht et al., Journal of Vacuum Science and Technology B 27, 209, 2009).", "limits": "There is no silicon channel, gate metal or fixed charge, and the layer was put at the interface by hand. The potentials have no explicit long-range electrostatics. PET-MAD's energies favour large dipoles more than r²SCAN's do, so it probably exaggerates differences between layers. The slab's free faces can set its gap. The melt's height is fixed by an assumed volume for each oxide, which the added thickness mostly repeats.", "note": "This is one small glass. Its step scatters from glass to glass by 0.6 to 1.2 V, depending on the layer, so only the mean of many is a prediction. A state's shares are as our DFT code divides it among the atoms, and another division would give other shares.", "caution": "Some of these results are doubtful; see the notes after them.", "zero_of_the_shifts": "The blank only adds HfO₂ to HfO₂, which should shift nothing, yet its vacuum step lies 0.26 ± 0.05 V from that of the stack with no layer, for an unknown cause. So the zero of these shifts is unsure by about that much, and those from the blank were mostly more negative than the measured ones.", "threshold_shift_of_all_cells_V": {"mean": -0.479, "standard_error": 0.073, "cells": 128, "mean_from_the_stack_with_no_layer": -0.215}, "r2SCAN": {"vacuum_step_hafnia_less_silica_eV": -1.302, "slab_gap_eV": 4.108, "highest_filled_state_shares": {"O": 0.9, "Si": 0.0, "Hf": 0.02, "La": 0.08, "Dy": 0.01}, "lowest_empty_state_shares": {"O": 0.39, "Si": 0.0, "Hf": 0.61, "La": 0.0, "Dy": 0.0}, "threshold_shift_V": -0.191, "largest_force_left_eV_per_angstrom": 0.077, "dopants": {"Dy": {"effective_coordination_number": 5.86, "oxygen_bond_angstrom": 2.253, "share_of_its_oxygens_on_Si": 0.16, "share_of_its_oxygens_on_Hf": 0.76}, "La": {"effective_coordination_number": 4.95, "oxygen_bond_angstrom": 2.388, "share_of_its_oxygens_on_Si": 0.11, "share_of_its_oxygens_on_Hf": 0.72}}, "Si_O_Si_bridges": 46, "oxygens_on_one_Si": 4, "O_O_bonds": 0}, "HSE06_on_that_structure": {"vacuum_step_hafnia_less_silica_eV": -1.419, "slab_gap_eV": 5.112}, "structure_from_the_learned_potentials": {"cell_angstrom": [10.5, 10.5, 30.0], "elements": "O Si Si O O Si Si O O Si O O Si O O O O O Si O O O O O O O O O Si O O Si O O O Si Si O O O Si O O O Si O O Si O O Si Si Si O Si O O O O Si O O Si Si Si O Si Si O O O O Hf Hf O Hf Hf O O O Hf Hf O O O O O O O O O O Hf O O O Hf Hf Hf O O O O O O Hf O Hf O O O O O O O O O Hf Hf Hf O O O Hf O O O Hf O O Hf Hf Hf O O Hf O O Hf O O Hf O Hf O O La O O Dy La O O Dy O O O Dy O La Dy O O La", "tags": "10001011111010010011000010101010111011110000100001011100011010100010011012111211221212221212222112122111222112121122222121111112121121222211112211111111111111111111", "positions_angstrom": [[10.23, 0.14, 10.147], [2.773, 7.508, 6.36], [5.548, 6.995, 7.164], [3.584, 1.217, 8.105], [2.532, 3.313, 12.77], [3.217, 6.475, 8.87], [10.184, 5.267, 10.926], [4.779, 9.723, 18.777], [4.44, 10.156, 10.249], [4.831, 9.312, 11.639], [8.371, 2.457, 9.524], [2.497, 7.604, 7.959], [2.098, 1.815, 12.339], [8.548, 8.969, 6.202], [0.393, 4.509, 6.939], [0.269, 9.345, 12.359], [6.854, 7.806, 7.676], [10.115, 5.268, 9.302], [3.878, 1.139, 9.759], [5.121, 7.675, 11.452], [9.142, 8.653, 8.772], [6.147, 5.694, 6.402], [2.276, 0.732, 5.973], [8.913, 0.657, 7.739], [1.156, 4.952, 11.5], [10.33, 0.14, 5.595], [0.451, 1.571, 12.236], [8.212, 4.478, 7.646], [10.176, 0.24, 11.756], [4.796, 1.503, 5.823], [9.196, 4.095, 11.486], [2.027, 4.667, 6.892], [2.959, 6.87, 10.393], [8.692, 0.182, 12.357], [4.92, 2.359, 10.128], [0.05, 9.358, 9.193], [5.408, 3.889, 9.853], [2.648, 1.406, 10.833], [6.128, 10.179, 12.253], [1.601, 7.343, 12.65], [6.69, 4.342, 7.103], [7.545, 0.778, 5.479], [4.416, 7.71, 6.208], [2.776, 3.269, 6.483], [7.321, 0.541, 11.607], [5.593, 3.934, 8.245], [2.401, 5.958, 5.924], [9.656, 5.201, 7.754], [9.346, 6.672, 7.143], [7.257, 2.156, 11.867], [8.824, 0.057, 6.207], [2.106, 4.92, 12.845], [0.524, 7.848, 11.622], [0.866, 8.321, 10.105], [1.202, 10.078, 6.3], [2.55, 5.073, 8.38], [4.798, 6.534, 8.524], [9.802, 6.768, 11.467], [4.5, 4.982, 10.586], [6.364, 1.635, 6.236], [6.83, 4.298, 10.503], [6.475, 1.238, 7.818], [7.971, 3.252, 10.887], [3.366, 1.736, 6.59], [7.773, 1.135, 8.801], [0.888, 9.844, 7.89], [4.124, 6.36, 11.401], [8.456, 7.984, 7.468], [6.737, 3.186, 5.991], [4.817, 1.851, 18.668], [7.351, 0.171, 10.028], [1.851, 8.677, 5.707], [4.513, 3.066, 20.433], [4.559, 2.172, 24.095], [9.4, 1.162, 16.917], [8.027, 3.175, 20.425], [1.209, 8.659, 20.344], [2.808, 1.023, 24.52], [9.767, 2.082, 20.457], [9.667, 4.629, 20.806], [2.806, 10.089, 22.992], [6.311, 10.088, 22.99], [2.431, 0.908, 13.644], [4.558, 3.424, 22.514], [0.982, 1.858, 18.596], [6.311, 8.715, 24.46], [9.809, 8.714, 24.472], [8.07, 8.676, 22.509], [2.457, 8.156, 18.53], [2.806, 6.276, 24.521], [6.33, 9.529, 20.845], [4.559, 0.7, 22.705], [9.806, 4.834, 22.996], [8.058, 5.952, 22.701], [6.31, 1.023, 24.518], [2.804, 9.946, 20.771], [8.303, 8.582, 20.39], [4.558, 7.422, 24.092], [1.185, 4.933, 16.189], [1.05, 8.676, 22.509], [8.061, 3.426, 22.512], [8.033, 9.868, 18.913], [7.844, 6.933, 19.319], [6.283, 1.9, 20.814], [1.058, 0.703, 22.703], [2.805, 4.835, 22.999], [4.557, 5.95, 22.706], [1.088, 3.144, 20.282], [2.803, 2.048, 20.385], [6.31, 3.464, 24.467], [2.789, 4.472, 20.907], [8.061, 0.703, 22.7], [0.948, 4.668, 18.876], [2.719, 7.364, 20.871], [1.057, 3.425, 22.516], [2.804, 8.715, 24.46], [6.308, 6.274, 24.519], [8.061, 2.17, 24.094], [6.308, 4.836, 22.996], [6.341, 5.604, 18.928], [4.56, 8.675, 22.509], [2.285, 3.286, 16.127], [6.403, 4.555, 20.799], [6.296, 0.541, 19.301], [4.981, 7.038, 19.312], [9.883, 9.838, 20.846], [7.783, 1.899, 18.767], [8.06, 7.422, 24.092], [3.044, 0.587, 16.451], [9.804, 3.462, 24.47], [9.723, 0.751, 18.832], [1.053, 8.38, 16.97], [1.055, 7.423, 24.093], [2.971, 5.65, 17.032], [9.805, 6.27, 24.521], [9.809, 10.084, 22.994], [9.808, 1.019, 24.521], [1.056, 5.951, 22.705], [4.342, 8.572, 20.424], [6.202, 2.414, 15.806], [2.53, 7.95, 15.723], [9.7, 5.754, 19.031], [2.808, 3.465, 24.471], [1.058, 2.169, 24.098], [5.483, 9.272, 15.599], [5.988, 5.603, 17.0], [4.839, 0.579, 14.795], [8.133, 4.411, 18.636], [0.513, 9.623, 15.533], [2.002, 9.044, 13.929], [0.912, 1.503, 15.738], [1.381, 5.187, 14.25], [3.844, 9.429, 12.868], [2.872, 5.886, 19.224], [0.063, 6.62, 17.262], [10.157, 7.356, 20.151], [10.036, 3.787, 16.163], [8.133, 2.909, 16.763], [4.584, 4.413, 18.95], [4.457, 3.703, 16.681], [2.911, 0.606, 18.608], [3.56, 5.735, 12.787], [0.599, 9.722, 18.544], [4.56, 7.76, 16.817]]}, "structure_after_r2SCAN": {"cell_angstrom": [10.5, 10.5, 30.0], "elements": "O Si Si O O Si Si O O Si O O Si O O O O O Si O O O O O O O O O Si O O Si O O O Si Si O O O Si O O O Si O O Si O O Si Si Si O Si O O O O Si O O Si Si Si O Si Si O O O O Hf Hf O Hf Hf O O O Hf Hf O O O O O O O O O O Hf O O O Hf Hf Hf O O O O O O Hf O Hf O O O O O O O O O Hf Hf Hf O O O Hf O O O Hf O O Hf Hf Hf O O Hf O O Hf O O Hf O Hf O O La O O Dy La O O Dy O O O Dy O La Dy O O La", "tags": "10001011111010010011000010101010111011110000100001011100011010100010011012111211221212221212222112122111222112121122222121111112121121222211112211111111111111111111", "positions_angstrom": [[10.25, 0.131, 10.156], [2.773, 7.508, 6.36], [5.548, 6.995, 7.164], [3.584, 1.217, 8.105], [2.583, 3.223, 12.675], [3.217, 6.475, 8.87], [10.189, 5.234, 10.922], [5.015, 9.373, 18.668], [4.472, 10.088, 10.206], [4.888, 9.216, 11.57], [8.354, 2.46, 9.518], [2.497, 7.604, 7.959], [2.131, 1.717, 12.317], [8.548, 8.969, 6.202], [0.393, 4.509, 6.939], [0.326, 9.297, 12.364], [6.854, 7.806, 7.676], [10.115, 5.268, 9.302], [3.887, 1.078, 9.745], [5.19, 7.582, 11.384], [9.142, 8.653, 8.772], [6.147, 5.694, 6.402], [2.276, 0.732, 5.973], [8.913, 0.657, 7.739], [1.169, 4.882, 11.448], [10.33, 0.14, 5.595], [0.475, 1.514, 12.264], [8.212, 4.478, 7.646], [10.217, 0.182, 11.769], [4.796, 1.503, 5.823], [9.184, 4.079, 11.485], [2.027, 4.667, 6.892], [2.968, 6.874, 10.392], [8.719, 0.074, 12.333], [4.926, 2.296, 10.127], [0.05, 9.358, 9.193], [5.392, 3.832, 9.846], [2.646, 1.301, 10.802], [6.175, 10.086, 12.198], [1.615, 7.259, 12.615], [6.69, 4.342, 7.103], [7.545, 0.778, 5.479], [4.416, 7.71, 6.208], [2.776, 3.269, 6.483], [7.362, 0.478, 11.588], [5.593, 3.934, 8.245], [2.401, 5.958, 5.924], [9.656, 5.201, 7.754], [9.346, 6.672, 7.143], [7.31, 2.085, 11.879], [8.824, 0.057, 6.207], [2.134, 4.814, 12.777], [0.537, 7.807, 11.611], [0.855, 8.296, 10.092], [1.202, 10.078, 6.3], [2.55, 5.073, 8.38], [4.798, 6.534, 8.524], [9.812, 6.728, 11.476], [4.449, 4.932, 10.511], [6.364, 1.635, 6.236], [6.783, 4.237, 10.561], [6.475, 1.238, 7.818], [7.963, 3.223, 10.901], [3.366, 1.736, 6.59], [7.773, 1.135, 8.801], [0.888, 9.844, 7.89], [4.14, 6.304, 11.356], [8.456, 7.984, 7.468], [6.737, 3.186, 5.991], [5.032, 1.494, 18.58], [7.378, 0.142, 10.005], [1.851, 8.677, 5.707], [4.74, 2.71, 20.32], [4.804, 1.799, 23.983], [9.573, 0.841, 16.834], [8.256, 2.834, 20.316], [1.448, 8.31, 20.246], [3.053, 0.651, 24.407], [10.003, 1.741, 20.342], [9.914, 4.28, 20.686], [3.051, 9.717, 22.88], [6.556, 9.715, 22.878], [2.498, 0.783, 13.584], [4.804, 3.052, 22.401], [1.215, 1.533, 18.455], [6.556, 8.342, 24.348], [10.054, 8.342, 24.359], [8.315, 8.304, 22.396], [2.697, 7.838, 18.452], [3.052, 5.904, 24.408], [6.572, 9.182, 20.734], [4.804, 0.328, 22.592], [10.051, 4.462, 22.884], [8.303, 5.58, 22.588], [6.555, 0.65, 24.406], [3.044, 9.6, 20.669], [8.546, 8.237, 20.28], [4.803, 7.05, 23.98], [1.391, 4.662, 16.112], [1.296, 8.304, 22.396], [8.306, 3.054, 22.399], [8.279, 9.528, 18.813], [8.081, 6.587, 19.229], [6.516, 1.542, 20.719], [1.303, 0.331, 22.591], [3.05, 4.463, 22.886], [4.802, 5.577, 22.593], [1.321, 2.807, 20.16], [3.022, 1.697, 20.278], [6.555, 3.092, 24.354], [3.028, 4.111, 20.791], [8.306, 0.331, 22.588], [1.195, 4.336, 18.755], [2.961, 7.016, 20.777], [1.302, 3.053, 22.404], [3.049, 8.343, 24.348], [6.553, 5.902, 24.407], [8.306, 1.798, 23.982], [6.553, 4.464, 22.883], [6.572, 5.273, 18.824], [4.805, 8.302, 22.396], [2.541, 3.062, 15.893], [6.641, 4.204, 20.689], [6.529, 0.199, 19.201], [5.216, 6.688, 19.226], [10.12, 9.487, 20.746], [7.998, 1.572, 18.672], [8.305, 7.05, 23.979], [3.229, 0.24, 16.364], [10.049, 3.09, 24.358], [9.947, 0.418, 18.729], [1.274, 8.071, 16.894], [1.3, 7.051, 23.98], [3.181, 5.385, 16.93], [10.05, 5.898, 24.408], [10.054, 9.712, 22.882], [10.053, 0.647, 24.409], [1.301, 5.578, 22.592], [4.578, 8.225, 20.317], [6.401, 2.1, 15.724], [2.749, 7.729, 15.624], [9.932, 5.414, 18.919], [3.053, 3.093, 24.359], [1.303, 1.797, 23.986], [5.735, 9.022, 15.532], [6.206, 5.316, 16.907], [5.018, 0.312, 14.75], [8.36, 4.073, 18.523], [0.661, 9.331, 15.528], [2.116, 8.894, 13.906], [1.124, 1.254, 15.749], [1.417, 5.059, 14.187], [3.931, 9.301, 12.819], [3.117, 5.554, 19.129], [0.278, 6.307, 17.176], [10.397, 7.02, 20.02], [10.279, 3.469, 16.142], [8.342, 2.593, 16.676], [4.822, 4.077, 18.846], [4.681, 3.439, 16.569], [3.137, 0.237, 18.541], [3.576, 5.653, 12.724], [0.847, 9.411, 18.464], [4.792, 7.476, 16.714]]}, "notes_on_the_results": {"known_limit": "Where our DFT code holds a lanthanide's 4f shell in the core, it uses pslibrary's PAW files with an added f projector. That projector was set by agreement with VASP, so a repeat in VASP isn't wholly independent. "}, "run_times": ["melt and quench of 2 cells with the learned potential PET-MAD, 64 runs (164 atoms): 2,774 to 5,912 s each on 4 vCPUs (AMD EPYC, Intel Xeon).", "r²SCAN relaxation in our DFT code, 128 runs (164 atoms): 111 to 2,070 s each on 16 vCPUs (AMD EPYC, Intel Xeon).", "HSE06 single point in our DFT code, 4 runs (164 atoms): 469 to 1,177 s each on 16 vCPUs (AMD EPYC, Intel Xeon)."]}